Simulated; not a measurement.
{"formula": "BaGa(BO3)F2", "space_group": "P6_3/m", "property": "point defect", "of": {"defect": "K on Ba's site"}, "method": {"name": "HSE06 supercell at one k-point, with the atoms held where r²SCAN left them after a search in PBEsol, and corrected for its size", "program": "VASP 6.6.1, with our DFT code for the band gap and the permittivities, and pydefect 0.10.1 for the correction", "known_error": "Only two deep acceptors' levels were checked, which were 0.06 and 0.13 eV deeper than measured; it binds localised holes less deeply than our study in r²SCAN, by up to 2 eV in the widest gaps."}, "notes": ["Charges from +1 to −1 were calculated, in a supercell of 64 atoms whose images lie 9.6 Å apart. There, at one mean-value k-point, away from Γ, VASP relaxed six defect structures with PBEsol, and then, with r²SCAN, the best at each charge that the defect held. A relaxation stops, often at its first step in the second functional, once it is predicted to gain under 4 meV more in the first or 8 meV in the second, and that gain is counted. One that runs out of steps may have up to 50 meV left. The size correction (after Kumagai and Oba) uses a static permittivity of 9.4 to 10.1 by axis.", "Only the nearest neighbours are listed, so longer bonds may be left out.", "The remaining notes are on the crystal's structure and ground state.", "The gap in r²SCAN is typically 20 to 30% too narrow, by our tests."], "caution": "Some of these results are doubtful; see the notes after them.", "values": {"host_band_gap_eV": 7.21, "stable_charges": [0, -1], "further_charges_may_be_stable": true, "transition_levels": [{"charges": "0/-1", "above_valence_band_eV": 0.65, "below_conduction_band_eV": 6.56}]}, "structure": {"cell": {"a": 4.894, "c": 9.579}, "sites": [["Ba", "2b", 0, 0, 0], ["Ga", "2c", "1/3", "2/3", 0.25], ["B", "2d", "2/3", "1/3", 0.25], ["O", "6h", 0.3753, 0.0652, 0.25], ["F", "4f", "1/3", "2/3", 0.0457]], "relaxed_in": "r²SCAN", "starting_structure": "a measured one from the Crystallography Open Database"}, "ground_state": {"method": "r²SCAN", "program": "our DFT code", "energy_above_hull_meV_per_atom": 0, "magnetic_order": "none"}, "notes_on_the_results": {"notes": ["VASP then ran HSE06 on two of the defect's structures and on the perfect cell, with the atoms held. Those are the states that were stable in r²SCAN or might become so, and the hybrid hasn't tested any other charge. The valence-band top is the perfect cell's highest level, moved by r²SCAN's step from its k-point to the true top, and the gap of 7.2 eV is HSE06's by our DFT code.", "As the Fermi level rises through the gap, the defect's charge goes from 0 to −1. (0/−1) lies 0.65 eV above the valence-band top and 6.56 eV below the conduction-band bottom. No positive state was found to be stable in the gap (but no starting structure put a second hole into the first one's distortion).", "Counting from the valence-band top, the study from r²SCAN's energies, in the same gap, has (0/−1) at 1.54 eV. That study's energy at a charge of 0 isn't plain r²SCAN's, whose self-interaction tends to spread a carrier. The trapped hole's energy is taken from its orbital, as calculated in the same structure without that carrier.", "At a charge of −1, it has 6 F at 2.94 Å and 6 O at 2.99 Å, where Ba had 6 F at 2.86 Å and 6 O at 2.94 Å. At a charge of 0, with one unpaired electron and 67% of the atoms' spin on one O, it has 6 O at 2.86 to 3.32 Å and 6 F at 2.87 to 2.98 Å, where Ba had 6 F at 2.86 Å and 6 O at 2.94 Å.", "With self-interaction taken out, the study in r²SCAN traps a hole 1.54 eV from the valence-band top, at a charge of 0. Methods can differ by half an eV or more on such a carrier, even on one structure.", "HSE06 often makes so wide a gap too narrow, by a few tenths of an eV or, in the widest, by over 2 eV, so levels may lie further from one edge or both than is given, and one just inside the true gap may be missed."]}, "run_times": {"this_property": ["Our DFT code, r²SCAN single point (16 atoms, 75 k-points): 12 s on 4 vCPUs (AMD EPYC).", "Our DFT code, HSE06 single point with band energies (16 atoms, 32 k-points, bands at 1 k-point): 29 s on 16 vCPUs (AMD EPYC).", "Our DFT code, r²SCAN single point with band energies (16 atoms, 108 k-points, bands at 4 k-points): 19 s on 4 vCPUs (Intel Xeon).", "Our DFT code, r²SCAN DFPT Γ-point phonons, permittivity and Born charges with their ground state (16 atoms, 75 k-points, further k-points of its own for the field's response): 20 s on 16 vCPUs (AMD EPYC).", "pydefect, finite-size charge corrections, 13 runs: 2 to 4 s each on 4 vCPUs, summing to 33 s.", "Its runs, timed or not, include those on the perfect crystal, and the semilocal search for the defect's structures."]}}